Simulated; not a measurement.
{"formula": "PbCuP2O7", "space_group": "P2_1/c", "property": "altermagnetism and spin splitting", "method": {"name": "r²SCAN+U (U = 3 eV on Cu)", "program": "dft", "known_error": "Its classing of a given order agreed with a second analysis for all 137 antiferromagnets in our tests, and r²SCAN overstated the largest splitting by 40% in the one metal that we set against photoemission (Yang et al., arXiv:2405.12575)."}, "notes": ["These values belong to the calculated collinear order, which may well not be the real one, and another order would have others.", "The remaining notes are on the crystal's structure and ground state.", "In our tests on ten oxides and oxychlorides of divalent Cu, the gap in r²SCAN with a U missed measured ones by 0.4 eV on average, and was from 1.0 too narrow to 0.4 too wide.", "r²SCAN+U can choose the wrong magnetic order, or give one to a crystal that really has none.", "Where Cu is beyond divalent, the gap and the moments can be false: r²SCAN with a U gave both to LaCuO₃, whose films are paramagnetic metals (Wang et al., arXiv:2504.07369, 2025)."], "caution": "Some of these results are doubtful; see the notes after them.", "values": {"is_altermagnet": true, "largest_spin_moment_within_a_sphere_μB": 0.76, "wave_type": "d", "mean_splitting_in_the_top_1_eV_of_filled_states_eV": 0.022, "mean_splitting_in_the_bottom_1_eV_of_empty_states_eV": 0.005, "largest_splitting_in_those_filled_states_eV": 0.101, "is_clearly_below_other_sorts_of_order": false, "best_other_order_less_best_altermagnet_meV_per_magnetic_atom": null}, "structure": {"cell": {"a": 5.414, "b": 8.211, "c": 13.664, "beta": 112.82}, "sites": [["Pb", "4e", 0.0104, 0.1689, 0.2221], ["Cu", "4e", 0.3196, 0.6428, 0.6128], ["P", "4e", 0.333, 0.1956, 0.0127], ["P", "4e", 0.4056, 0.0358, 0.6604], ["O", "4e", 0.1129, 0.1819, 0.9036], ["O", "4e", 0.1715, 0.0591, 0.6935], ["O", "4e", 0.2799, 0.0957, 0.0977], ["O", "4e", 0.328, 0.1159, 0.546], ["O", "4e", 0.3395, 0.621, 0.7634], ["O", "4e", 0.3826, 0.6635, 0.4814], ["O", "4e", 0.474, 0.6411, 0.1507]], "relaxed_in": "r²SCAN+U (U = 3 eV on Cu)", "starting_structure": "a calculated one from the Materials Project"}, "ground_state": {"method": "r²SCAN+U", "program": "dft", "energy_above_hull_meV_per_atom": 0, "magnetic_order": "antiferromagnetic", "kind_of_order_is_decided_in_this_method": false}, "notes_on_the_results": {"notes": ["In the calculated order, spins are parallel out to 4.85 Å, and opposed in all of the Cu–Cu pairs at 5.39 Å and in none at 5.41 Å. The real crystal's pattern can be another.", "It is an altermagnet, of d-wave type. No translation or inversion takes one spin's atoms to the other's, but a twofold screw rotation does. So the two spins' bands are split, with a sign that changes across two surfaces through Γ. Of the orders that were searched, the best that isn't an altermagnet came out no higher than it. That compares the best order of each sort on the structure and k-points of the search's rougher runs, and so leaves out what each gains by relaxing. An order that alternates from cell to cell is no altermagnet. For each of the 7 distinct ways to double the cell, the one that is most like this order was also run, with no atom moved from this order's own relaxed structure. The lowest of those, which alternates across the (001) planes, lies within 0.5 meV per Cu of it, which is too close to rank.", "The splittings leave out spin–orbit coupling, and are between each band and the same band of the other spin at its k-point. A mean splitting is over a mesh of 251 k-points that is skewed to keep off the planes where symmetry allows no splitting. The largest splitting found in the top 1 eV of the filled states is 0.10 eV, between −1.03 and −0.93 eV from the valence top, at a point near k = (0.35, 0.26, −0.35). Bands are paired in order of energy, which understates a splitting where they cross. Here k is in the reciprocal axes of the conventional cell.", "The remaining notes are on the crystal's structure and ground state.", "The magnetic order is undecided, since the lowest states are too close to rank with confidence.", "The gap depends on the order: in r²SCAN+U and on the same k-points, another state, with a net moment of 0.5 μB per formula unit, has a gap that is 0.06 eV narrower."]}, "run_times": {"this_property": ["r²SCAN+U single point with band energies (44 atoms, 72 k-points, bands at 125 k-points, spin-polarised): 2.2 min on 16 vCPUs (AMD EPYC).", "r²SCAN+U single point, 8 runs (spin-polarised): from 42 s (44 atoms, 48 k-points) to 89 s (88 atoms, 24 k-points) on 16 vCPUs (AMD EPYC), summing to 8.3 min.", "Together these used 2.8 vCPU-hours."]}}